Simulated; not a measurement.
{"formula": "NaBe2(BO3)F2", "space_group": "C2", "property": "elastic stiffness", "method": {"name": "r²SCAN, from the stresses under small strains with the atoms relaxed, at 0 K", "program": "dft", "known_error": "In our tests of r²SCAN on semiconductors and insulators without moments, the bulk modulus was typically 6% from the measured one (167 crystals), and the shear modulus 4%, mostly too high (57)."}, "notes": ["The remaining notes are on the crystal's structure and ground state.", "The gap in r²SCAN is typically 20 to 30% too narrow, by our tests."], "caution": "Some of these results are doubtful; see the notes after them.", "structure": {"cell": {"a": 12.523, "b": 8.674, "c": 7.582, "beta": 113.76}, "sites": [["Na", "2a", 0, 0, 0], ["Na", "2a", 0, 0.3972, 0], ["Na", "2b", 0, 0.263, 0.5], ["Na", "2b", 0, 0.8555, 0.5], ["Be", "4c", 0.1805, 0.4866, 0.7985], ["Be", "4c", 0.188, 0.7652, 0.3004], ["Be", "4c", 0.2163, 0.0172, 0.8048], ["Be", "4c", 0.2237, 0.2348, 0.3047], ["B", "4c", 0.2104, 0.7539, 0.9749], ["B", "4c", 0.2258, 0.4958, 0.4844], ["O", "4c", 0.1993, 0.6751, 0.8118], ["O", "4c", 0.2048, 0.6739, 0.1268], ["O", "4c", 0.2205, 0.4139, 0.6354], ["O", "4c", 0.2244, 0.6529, 0.4859], ["O", "4c", 0.2328, 0.9099, 0.991], ["O", "4c", 0.2381, 0.4198, 0.3351], ["F", "4c", 0.0543, 0.4416, 0.7532], ["F", "4c", 0.0642, 0.8259, 0.247], ["F", "4c", 0.0888, 0.0594, 0.6938], ["F", "4c", 0.0963, 0.196, 0.1872]], "relaxed_in": "r²SCAN", "starting_structure": "a measured one from the Crystallography Open Database"}, "values": {"bulk_modulus_GPa": null, "shear_modulus_GPa": null, "young_modulus_GPa": null, "poisson_ratio": null, "elastically_stable": null, "elastic_constants_GPa": null, "density_g_per_cm3": 2.43}, "ground_state": {"method": "r²SCAN", "program": "dft", "energy_above_hull_meV_per_atom": 6, "magnetic_order": "none"}, "notes_on_the_results": {"notes": ["A strain of about 1% moves atoms by up to 0.37 Å, too far for the stresses to be taken as linear in it, so there are no reliable elastic constants. The crystal is very soft along that motion, or unstable. Atoms of the site Na1, counting that element's sites in the structure's order, move furthest, one of them roughly along c, under the strain ε₅ = −1.5%, ε₆ = +1.5% (x along a and y in the plane of a and b).", "A linear fit to the stresses all the same gives, in GPa, C₁₁ = 49.2, C₁₂ = 18.6, C₁₃ = 40.6, C₂₂ = 188, C₂₃ = 43.0, C₃₃ = 192, C₄₄ = 77.7, C₅₅ = 48.0, C₆₆ = 25.3, C₁₅ = −24.9, C₂₅ = −13.6, C₃₅ = −58.2, C₄₆ = −26.3 (atoms relaxed under strains of about 1%, x along a and y in the plane of a and b). Hill's mean of those gives a bulk modulus of 50.2 GPa and a shear modulus of 39.7 GPa. These numbers may be far off, and don't count as results."]}, "run_times": {"this_property": ["r²SCAN relaxation in a fixed cell for the elastic constants, 8 runs (36 atoms, 48 k-points): from 20 s (5 steps) to 61 s (8 steps) on 16 vCPUs (AMD EPYC), summing to 5.4 min."]}}